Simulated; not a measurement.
{"material": "amorphous SiO₂/largely crystalline HfO₂ with an oxide layer of 75% Al and 25% W", "family": "dipole layers between amorphous silica and largely crystalline hafnia", "design": {"dopant": "W", "codopant": "Al", "share": 75}, "added_cations_1e14_per_cm2": {"Al": 5.44, "W": 1.81}, "method": "Learned potentials made this structure. NEP89 quenched the two films, and PET-MAD relaxed them, and then, with every mass set to 25 u, melted the middle of the stack at 5000 K, held it at 3200 K for 4.5 ps, cooled it to 1400 K in 9 ps and then to 100 K, and relaxed it. r²SCAN at 500 eV (PAW, Γ point, dipole correction) then relaxed it for up to 12 steps, towards 0.12 eV/Å. Atoms tagged 0 stayed where the potentials put them, and those tagged 2 moved as one body. The undoped stacks' and crystalline oxides' values were calculated beforehand in the DFT code, with the same PAW files. A threshold shift is the vacuum step of a blank, which is the same stack with a layer of HfO₂, less this stack's.", "check_against_measurements": "This method missed its check: for six elements, differences between mean shifts were 0.32 V off, where 0.25 was allowed and predicting no change gives 0.44. That supports a large change's direction, and not its size. The other quantities are unchecked. Measured with Al alone, in other stacks: +40 mV for each 10¹⁴/cm² (Suarez-Segovia et al., IEEE Electron Device Letters), and +0.12 V for 0.56 nm of its oxide (Zheng et al., IEEE Transactions on Electron Devices, 2022). No measured shift was compared for W.", "limits": "There is no silicon channel, gate metal or fixed charge, and the layer was put at the interface by hand. The potentials have no explicit long-range electrostatics. PET-MAD's energies favour large dipoles more than r²SCAN's do, so it probably exaggerates differences between layers. The slab's free faces can set its gap. The melt's height is fixed by an assumed volume for each oxide, which the added thickness mostly repeats.", "note": "This is one small glass. Its step scatters from glass to glass by 0.6 to 1.2 V, depending on the layer, so only the mean of many is a prediction. A state's shares are as the DFT code divides it among the atoms, and another division would give other shares.", "zero_of_the_shifts": "The blank only adds HfO₂ to HfO₂, which should shift nothing, yet its vacuum step lies 0.26 ± 0.05 V from that of the stack with no layer, for an unknown cause. So the zero of these shifts is unsure by about that much, and those from the blank were mostly more negative than the measured ones.", "threshold_shift_of_all_cells_V": {"mean": 0.065, "standard_error": 0.077, "cells": 125, "mean_from_the_stack_with_no_layer": 0.329}, "r2SCAN": {"vacuum_step_hafnia_less_silica_eV": -0.536, "slab_gap_eV": 1.885, "highest_filled_state_shares": {"O": 0.96, "Si": 0.0, "Hf": 0.04, "Al": 0.0, "W": 0.0}, "lowest_empty_state_shares": {"O": 0.4, "Si": 0.0, "Hf": 0.04, "Al": 0.0, "W": 0.56}, "threshold_shift_V": -0.815, "largest_force_left_eV_per_angstrom": 0.094, "dopants": {"Al": {"effective_coordination_number": 3.92, "oxygen_bond_angstrom": 1.768, "share_of_its_oxygens_on_Si": 0.43, "share_of_its_oxygens_on_Hf": 0.52}, "W": {"effective_coordination_number": 4.66, "oxygen_bond_angstrom": 1.845, "share_of_its_oxygens_on_Si": 0.0, "share_of_its_oxygens_on_Hf": 0.56}}, "Si_O_Si_bridges": 40, "oxygens_on_one_Si": 16, "O_O_bonds": 0}, "structure_from_the_learned_potentials": {"cell_angstrom": [10.5, 10.5, 29.0], "elements": "O O O O Si O O Si O Si O Si O O O O O Si Si O O Si Si Si O Si O O O Si O O O Si Si O O O Si O Si O O Si O Si O O Si O O O O O Si O O O O O O Si O Si Si O O O Si O O Si O O Hf O O O O O Hf O Hf Hf O O O Hf Hf O Hf Hf O O Hf Hf O O O O O O O O O Hf O O Hf Hf O O O O O O O Hf O O O Hf Hf Hf O Hf Hf O O O Hf O O O Hf O O O Hf O Hf O Hf O O O Al O O Al O Al O O O O O Al O W Al Al W O O O O", "tags": "11101010110011101010101001111111010100000111000000000001100111001111000111221212221211212222211111112212122121221211212111211122221221122111212211111111111111111111111", "positions_angstrom": [[1.283, 0.047, 12.508], [7.836, 8.399, 9.741], [9.384, 2.435, 12.298], [5.884, 2.443, 5.577], [10.398, 3.726, 12.62], [0.564, 1.267, 5.492], [8.263, 10.127, 14.359], [8.22, 1.629, 8.377], [0.567, 9.228, 9.839], [3.842, 3.571, 10.356], [4.979, 0.571, 7.342], [3.121, 4.092, 7.76], [7.079, 6.445, 16.765], [6.398, 4.12, 12.324], [6.257, 3.723, 17.51], [8.508, 2.124, 5.337], [7.058, 8.744, 12.248], [9.2, 8.319, 5.954], [1.47, 8.13, 9.115], [8.0, 7.351, 5.348], [5.491, 0.464, 10.098], [5.835, 0.018, 8.595], [8.418, 8.737, 11.205], [1.862, 1.843, 8.854], [3.276, 1.653, 5.708], [4.468, 7.845, 9.088], [8.384, 2.003, 9.926], [3.446, 4.714, 9.254], [10.321, 4.904, 11.474], [2.07, 8.395, 16.254], [8.871, 6.072, 9.482], [0.883, 6.714, 9.771], [7.012, 6.582, 7.625], [10.054, 6.281, 10.597], [3.934, 6.487, 6.247], [3.006, 8.333, 9.59], [9.583, 1.3, 7.574], [5.411, 6.386, 5.552], [4.66, 1.943, 6.527], [0.157, 7.94, 5.305], [6.974, 6.236, 6.024], [9.074, 10.346, 11.342], [3.092, 2.187, 9.866], [8.421, 1.467, 11.435], [1.915, 0.639, 7.762], [9.534, 1.0, 5.97], [1.792, 3.168, 7.892], [2.84, 7.321, 5.387], [8.152, 7.243, 8.585], [7.395, 0.229, 8.189], [2.162, 9.77, 5.502], [4.149, 7.168, 7.688], [7.429, 4.682, 5.706], [3.195, 5.057, 6.472], [1.643, 8.293, 5.884], [10.151, 4.367, 14.068], [5.247, 7.054, 10.262], [9.048, 9.944, 5.703], [7.467, 2.858, 7.619], [3.483, 3.994, 11.879], [5.374, 2.992, 10.438], [6.937, 9.383, 13.914], [4.41, 3.12, 7.616], [1.981, 0.748, 6.117], [5.486, 1.587, 11.245], [0.709, 1.478, 9.937], [5.504, 8.972, 8.602], [1.283, 2.825, 12.865], [7.337, 3.072, 6.011], [9.196, 7.953, 7.557], [1.437, 8.235, 7.481], [8.02, 7.523, 15.827], [4.034, 3.392, 20.02], [1.496, 9.738, 16.984], [2.246, 0.588, 23.267], [0.494, 6.987, 23.691], [2.664, 1.342, 14.377], [2.25, 9.835, 21.683], [3.818, 10.447, 18.26], [5.747, 9.842, 21.68], [9.245, 0.59, 23.265], [5.747, 7.315, 21.88], [8.904, 0.521, 16.188], [5.746, 0.592, 23.264], [7.336, 8.84, 20.025], [2.369, 3.078, 17.555], [5.746, 2.065, 21.874], [4.854, 6.776, 17.432], [7.498, 8.429, 22.163], [7.497, 4.547, 23.636], [5.746, 5.842, 23.268], [0.498, 3.175, 22.165], [3.998, 4.546, 23.64], [9.204, 6.439, 18.944], [7.616, 7.533, 18.659], [10.491, 5.206, 15.832], [4.348, 2.217, 16.519], [6.039, 6.144, 19.088], [0.946, 7.17, 16.495], [9.413, 1.68, 17.832], [0.497, 4.545, 23.636], [9.247, 7.31, 21.87], [1.644, 0.991, 19.004], [7.5, 6.989, 23.69], [6.937, 7.968, 14.737], [7.497, 3.179, 22.162], [2.247, 7.308, 21.877], [6.919, 4.624, 14.76], [3.995, 8.427, 22.167], [9.425, 3.396, 18.705], [7.497, 9.797, 23.638], [0.495, 9.794, 23.634], [7.234, 1.461, 16.097], [2.247, 2.058, 21.876], [8.452, 8.656, 16.946], [3.972, 8.734, 20.087], [3.994, 6.988, 23.695], [5.821, 4.214, 19.55], [9.248, 2.061, 21.876], [3.857, 4.959, 17.961], [7.648, 3.487, 19.847], [2.196, 4.184, 19.407], [3.996, 3.178, 22.165], [2.538, 1.03, 17.28], [6.106, 1.122, 18.734], [2.252, 9.735, 19.613], [2.246, 5.838, 23.269], [5.746, 4.593, 21.682], [3.996, 1.738, 23.691], [3.998, 9.796, 23.64], [3.58, 10.041, 13.495], [7.496, 1.739, 23.689], [9.244, 9.838, 21.68], [4.268, 1.396, 12.343], [5.574, 9.865, 19.433], [9.248, 4.587, 21.679], [0.496, 1.736, 23.694], [0.474, 3.308, 19.992], [0.591, 6.862, 18.562], [4.664, 5.516, 15.79], [9.246, 5.841, 23.263], [9.207, 6.63, 15.289], [0.498, 8.424, 22.162], [2.249, 4.587, 21.684], [2.077, 6.106, 19.511], [9.474, 7.546, 11.57], [0.978, 1.23, 13.783], [0.71, 8.5, 19.761], [5.483, 10.02, 14.11], [0.562, 0.047, 10.907], [5.844, 8.49, 17.917], [7.29, 4.666, 16.444], [10.406, 1.193, 15.128], [6.925, 1.367, 12.024], [8.919, 4.251, 16.79], [4.202, 3.597, 14.308], [2.08, 4.563, 15.543], [5.336, 7.74, 11.826], [4.083, 8.866, 12.09], [3.581, 4.002, 16.312], [6.022, 1.932, 17.209], [3.152, 2.688, 13.079], [5.549, 4.793, 13.615], [3.232, 7.805, 17.237], [0.508, 4.82, 17.869], [5.288, 6.494, 13.084], [2.639, 8.783, 14.804]]}, "structure_after_r2SCAN": {"cell_angstrom": [10.5, 10.5, 29.0], "elements": "O O O O Si O O Si O Si O Si O O O O O Si Si O O Si Si Si O Si O O O Si O O O Si Si O O O Si O Si O O Si O Si O O Si O O O O O Si O O O O O O Si O Si Si O O O Si O O Si O O Hf O O O O O Hf O Hf Hf O O O Hf Hf O Hf Hf O O Hf Hf O O O O O O O O O Hf O O Hf Hf O O O O O O O Hf O O O Hf Hf Hf O Hf Hf O O O Hf O O O Hf O O O Hf O Hf O Hf O O O Al O O Al O Al O O O O O Al O W Al Al W O O O O", "tags": "11101010110011101010101001111111010100000111000000000001100111001111000111221212221211212222211111112212122121221211212111211122221221122111212211111111111111111111111", "positions_angstrom": [[1.462, 0.164, 12.445], [7.863, 8.433, 9.715], [9.494, 2.496, 12.262], [5.884, 2.443, 5.577], [10.501, 3.796, 12.58], [0.564, 1.267, 5.492], [8.367, 10.36, 14.173], [8.22, 1.629, 8.377], [0.601, 9.259, 9.841], [3.868, 3.618, 10.297], [4.979, 0.571, 7.342], [3.121, 4.092, 7.76], [7.402, 6.699, 16.56], [6.52, 4.373, 12.1], [6.518, 4.054, 17.282], [8.508, 2.124, 5.337], [7.134, 8.906, 12.147], [9.2, 8.319, 5.954], [1.48, 8.147, 9.107], [8.0, 7.351, 5.348], [5.553, 0.533, 10.086], [5.835, 0.018, 8.595], [8.495, 8.815, 11.146], [1.862, 1.843, 8.854], [3.276, 1.653, 5.708], [4.465, 7.832, 9.09], [8.426, 2.043, 9.906], [3.45, 4.761, 9.211], [10.366, 4.955, 11.429], [2.304, 8.656, 16.05], [8.863, 6.084, 9.49], [0.879, 6.736, 9.726], [7.012, 6.582, 7.625], [10.066, 6.318, 10.572], [3.934, 6.487, 6.247], [3.009, 8.323, 9.595], [9.583, 1.3, 7.574], [5.411, 6.386, 5.552], [4.66, 1.943, 6.527], [0.157, 7.94, 5.305], [6.974, 6.236, 6.024], [9.165, 10.412, 11.31], [3.11, 2.216, 9.843], [8.506, 1.54, 11.422], [1.915, 0.639, 7.762], [9.534, 1.0, 5.97], [1.792, 3.168, 7.892], [2.84, 7.321, 5.387], [8.152, 7.243, 8.585], [7.395, 0.229, 8.189], [2.162, 9.77, 5.502], [4.149, 7.168, 7.688], [7.429, 4.682, 5.706], [3.195, 5.057, 6.472], [1.643, 8.293, 5.884], [10.302, 4.466, 14.012], [5.275, 7.049, 10.238], [9.048, 9.944, 5.703], [7.467, 2.858, 7.619], [3.52, 4.11, 11.78], [5.412, 3.073, 10.35], [7.037, 9.592, 13.797], [4.41, 3.12, 7.616], [1.981, 0.748, 6.117], [5.578, 1.699, 11.184], [0.712, 1.51, 9.931], [5.485, 8.984, 8.633], [1.409, 2.928, 12.784], [7.337, 3.072, 6.011], [9.196, 7.953, 7.557], [1.437, 8.235, 7.481], [8.298, 7.784, 15.61], [4.327, 3.755, 19.741], [1.812, 10.025, 16.771], [2.56, 0.99, 22.992], [0.808, 7.389, 23.416], [2.814, 1.538, 14.364], [2.564, 10.237, 21.408], [4.122, 10.784, 17.952], [6.061, 10.244, 21.404], [9.56, 0.991, 22.99], [6.061, 7.717, 21.605], [9.038, 0.746, 16.058], [6.06, 0.994, 22.988], [7.643, 9.206, 19.74], [2.61, 3.421, 17.272], [6.06, 2.467, 21.598], [5.166, 7.092, 17.143], [7.812, 8.831, 21.888], [7.811, 4.948, 23.361], [6.06, 6.243, 22.993], [0.812, 3.576, 21.89], [4.312, 4.948, 23.364], [9.448, 6.742, 18.741], [7.868, 7.827, 18.444], [10.761, 5.49, 15.657], [4.61, 2.551, 16.3], [6.285, 6.471, 18.837], [1.166, 7.479, 16.337], [9.591, 1.93, 17.653], [0.811, 4.946, 23.361], [9.561, 7.712, 21.595], [1.947, 1.352, 18.69], [7.814, 7.391, 23.415], [7.113, 8.178, 14.606], [7.812, 3.581, 21.887], [2.561, 7.709, 21.602], [7.235, 4.842, 14.52], [4.31, 8.829, 21.892], [9.705, 3.664, 18.497], [7.811, 10.199, 23.363], [0.809, 10.196, 23.358], [7.441, 1.786, 15.844], [2.561, 2.46, 21.6], [8.722, 8.951, 16.701], [4.272, 9.119, 19.812], [4.309, 7.389, 23.42], [6.119, 4.547, 19.316], [9.562, 2.462, 21.6], [4.078, 5.32, 17.679], [7.949, 3.831, 19.609], [2.481, 4.548, 19.154], [4.31, 3.58, 21.89], [2.841, 1.348, 16.958], [6.392, 1.485, 18.509], [2.542, 10.11, 19.324], [2.56, 6.24, 22.993], [6.06, 4.995, 21.406], [4.31, 2.14, 23.416], [4.312, 10.198, 23.365], [3.689, 10.205, 13.296], [7.81, 2.141, 23.413], [9.558, 10.24, 21.405], [4.361, 1.56, 12.282], [5.877, 10.209, 19.16], [9.562, 4.989, 21.404], [0.811, 2.138, 23.419], [0.784, 3.641, 19.736], [0.824, 7.201, 18.384], [4.98, 5.786, 15.527], [9.56, 6.242, 22.987], [9.488, 6.914, 15.033], [0.812, 8.826, 21.887], [2.563, 4.988, 21.409], [2.342, 6.466, 19.271], [9.515, 7.602, 11.534], [1.144, 1.36, 13.71], [0.999, 8.87, 19.513], [5.566, 10.174, 14.009], [0.626, 0.084, 10.898], [6.139, 8.809, 17.644], [7.584, 4.93, 16.21], [10.553, 1.333, 15.004], [7.001, 1.49, 11.99], [9.196, 4.528, 16.611], [4.428, 3.828, 14.127], [2.332, 4.919, 15.262], [5.465, 7.907, 11.711], [4.245, 9.081, 11.887], [3.809, 4.326, 16.079], [6.268, 2.276, 16.985], [3.286, 2.871, 13.028], [5.784, 5.023, 13.475], [3.532, 8.085, 16.944], [0.782, 5.144, 17.656], [5.448, 6.718, 12.998], [2.758, 8.945, 14.542]]}, "run_times": ["melt and quench of 2 cells with the learned potential PET-MAD, 64 runs (167 atoms): 2,477 to 5,431 s each on 4 vCPUs (AMD EPYC, Intel Xeon).", "r²SCAN relaxation, 128 runs (167 atoms): 90 to 1,024 s each on 16 vCPUs (AMD EPYC, Intel Xeon).", "HSE06 single point, 4 runs (167 atoms): 403 to 511 s each on 16 vCPUs (AMD EPYC)."]}